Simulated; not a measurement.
{"formula": "SrV10O15", "space_group": "Cmce", "property": "surface energy and band edges", "of": {"face": "(1 1 1)", "terminations": ["half a plane of O, with VO at 0.21 Å and VO at 0.36 Å beneath it as cut", "half a plane of O, with O at 0.24 Å beneath it as cut"]}, "method": {"name": "r²SCAN+U (U = 1 eV on V) on a slab", "program": "dft"}, "notes": ["The cut leaves half of one plane on each side, and a face that ends in a whole plane can have very different values.", "The cut breaks 20.3 V–O (1.94 to 2.20 Å), 6.4 Sr–O (2.74 to 3.01 Å) and 2.1 V–V (2.50 Å) bonds per nm², for the two new faces together.", "The slab's two sides differ, so its energy and stress are their means, and any pair of numbers is in the order of the terminations.", "In the slab, the orbitals that have a U started from the crystal's own filling. The free atoms were slightly shaken. The outer ions' other fillings weren't searched, and one may lie lower.", "The slab is bare and stoichiometric. A learned potential (PET-OMat) chose its cut and starting positions, from which r²SCAN+U relaxed it, with its middle held.", "The remaining notes are on the crystal's structure and ground state.", "In our tests on oxides, the gap in r²SCAN with a U missed measured ones by 0.5 eV on average, and was about as often too wide as too narrow.", "r²SCAN+U can choose the wrong magnetic order, or give one to a crystal that really has none."], "caution": "Some of these results are doubtful; see the notes after them.", "structure": {"cell": {"a": 11.558, "b": 10.162, "c": 9.466}, "sites": [["Sr", "4a", 0, 0, 0], ["V", "8f", 0, 0.1785, 0.3693], ["V", "16g", 0.1246, 0.0853, 0.6432], ["V", "16g", 0.2444, 0.1661, 0.1179], ["O", "4b", 0.5, 0, 0], ["O", "8d", 0.2588, 0, 0], ["O", "8e", 0.25, 0.3226, 0.25], ["O", "8f", 0, 0.1523, 0.7609], ["O", "16g", 0.122, 0.2612, 0.0048], ["O", "16g", 0.1252, 0.0875, 0.2561]], "relaxed_in": "r²SCAN+U (U = 1 eV on V)", "starting_structure": "a measured one from the Crystallography Open Database", "slab": {"atoms": 104, "thickness_A": 11.9, "surface_cell": {"a": 7.67, "b": 12.21, "gamma": 85.4}}}, "values": {"mean_surface_energy_J_per_m2": null, "ionisation_energy_eV": null, "electron_affinity_eV": null}, "ground_state": {"method": "r²SCAN+U", "program": "dft", "energy_above_hull_meV_per_atom": 0, "magnetic_order": "antiferromagnetic", "kind_of_order_is_decided_in_this_method": false}, "notes_on_the_results": {"notes": ["The slab, or the cell that it's set against, may not have kept the crystal's state of spins and orbitals. So its figures are unreliable, and none is given as a value.", "The remaining notes are on the crystal's structure and ground state.", "The magnetic order is undecided, since the lowest states are too close to rank with confidence.", "In its magnetic order, a distortion strains the crystal by up to 0.3% and shifts atoms by up to 0.02 Å, which is averaged out in the structure that is given."], "on_the_method": {"known_error": "None applies, since it gives no value."}}, "run_times": {"this_property": ["The learned potential PET-OMat, first guess at the structure, which DFT may not use (52 atoms): 14 s on 4 vCPUs (AMD EPYC).", "The learned potential PET-OMat, screening and relaxations of candidate slabs, 8 runs: from 9 s (at most 96 atoms) to 12 min (at most 200 atoms, 12 faces) on 16 vCPUs, summing to 22 min.", "r²SCAN+U single point, 5 runs (156 atoms, spin-polarised, cell with vacuum): from 14 min (12 k-points) to 78 min (40 k-points) on 32 vCPUs, summing to 3.2 h.", "r²SCAN+U single point, 7 runs (spin-polarised): from 93 s (52 atoms, 60 k-points) to 12 min (52 atoms, 440 k-points) on 16 vCPUs (AMD EPYC), summing to 34 min.", "r²SCAN+U relaxation in a fixed cell, 6 runs (spin-polarised): from 4.8 min (52 atoms, 60 k-points, 5 steps) to 18 min (104 atoms, 9 k-points, cell with vacuum, 14 steps) on 16 vCPUs (AMD EPYC), summing to 70 min.", "r²SCAN+U single point with band energies, 2 runs (52 atoms, bands at 1 k-point, spin-polarised): 39 s (16 k-points) and 73 s (45 k-points) on 16 vCPUs (AMD EPYC).", "HSE06 single point with band energies (52 atoms, 16 k-points, bands at 2 k-points, spin-polarised): 5.0 min on 32 vCPUs (AMD EPYC).", "Together these used 139 vCPU-hours.", "These runs were for 4 cuts of its faces together."]}}